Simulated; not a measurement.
{"material": "amorphous Al₀.₈Mg₀.₂O₁.₄ on Ge", "family": "amorphous insulators on silicon, germanium and other cubic channels", "design": {"channel": "Ge", "host": "Al", "guest": "Mg", "share": 0.2, "nitrogen": 0}, "what": "one periodic stack of amorphous Al₀.₈Mg₀.₂O₁.₄ and Ge(001), with two interfaces", "formula": "Al52Mg13Ge88O107", "method": "A stack is periodic, with two abrupt interfaces on Ge(001), and has no native oxide, interlayer, hydrogen or fixed charge. The insulator has just enough extra anions to take the electrons of the faces' cut bonds. The insulator was melted and quenched between the faces by the learned potential PET-MAD, with every mass set to 25 u, under restraints that keep the channel whole, its back bonds free of anions, the anions apart and the film unpolarised. Then r²SCAN relaxed it for up to about eight steps at one k-point, with the channel's inner planes held, and lined up the two sides by the potentials at their atoms. The insulator's edges are medians over 6 cells of the glass alone, which PET-MAD quenched and r²SCAN relaxed. They are from PBE0 with 1/ε∞ of exact exchange, in one snapshot of PET-MAD's zero-point and 300 K vibrations. The channel's edges are HSE06's at r²SCAN's lattice, with the valence edge raised as spin–orbit coupling raises r²SCAN's. The code is our DFT code, but for the channel's lattice and spin–orbit shift and the glass's ε∞, which are VASP's.", "check_against_measurements": {"summary": "This method failed its check, against internal photoemission from one group on 12 channels and photoemission from seven groups on silicon. Between channels, a change in the insulator's conduction edge over the channel's valence edge was 0.68 eV off (root mean square), where 0.5 was allowed and predicting no change gives 0.70. A change of insulator was 0.69 eV off for electrons, against 0.64, and 0.87 for holes, against 0.92. Without silica, both were about twice as far off as predicting no change. Against internal photoemission, the conduction edges of insulators other than silica lay 0.5 eV too low on silicon, on average, and 0.5 eV too high on germanium. Barriers for holes were 0.7 eV too high on average, and Al₂O₃'s and HfO₂'s on silicon 0.9 to 2.3 eV too high. Nine of the alloy channels weren't compared, SiGe among them. The channel's gap, which the barrier for electrons subtracts, is unchecked, as are the density, the permittivity and the bonds.", "properties": {}}, "caveats": ["The potential feels no long-range field, and it sets where the ions near the interface end up, and so the interface's dipole. Melting eight pairs again in r²SCAN moved their mean barriers by up to 0.7 eV, and the standard errors leave that out.", "A stack has a gap if r²SCAN gives it over 0.3 eV at its one k-point. The others are averaged in, and the mean is unsound if they are the majority.", "By our own rule, a cell is partly crystallised if its cations' strongest Bragg peak is over half a perfect crystal's. Glassy ones have 0.15 to 0.4 of it, and some lie between.", "The hybrid's gaps of these glasses can miss those of real films by about 2 eV either way. Silica's is 9.9 eV against a measured 8.9 (Afanas'ev and Stesmans, 2000)."], "against_photoemission": "This very pair wasn't compared. In the check's Al₂O₃ on Ge, the insulator's conduction edge over the channel's valence edge is 0.58 eV above one group's measured value, and the barrier for holes is 0.48 eV above what follows from that group's gap of the insulator. This design may miss by another amount.", "this_stack": {"electron_barrier_ev": 2.849, "hole_barrier_ev": 3.514, "r2scan_gap_at_one_k_point_ev": 0.873}, "mean_of_all_stacks": {"electron_barrier_ev": 2.925, "hole_barrier_ev": 3.44, "percent_with_a_gap": 70.0}, "partly_crystallised": false, "strongest_bragg_peak_of_the_cations": 0.236, "mean_atom_of_the_channel_faces": {"bonds_to_insulator_anions": 2.062, "bonds_to_insulator_cations": 0.062, "bonds_along_the_face": 0.0, "share_with_under_four_bonds": 0.0}, "largest_force_left_ev_angstrom": 0.075, "quench_ps": 14.1, "structure_from_learned_potential": {"lattice_angstrom": [[11.361, 0.0, 0.0], [0.0, 11.361, 0.0], [0.0, 0.0, 32.392]], "sites_fractional": [["Ge", 0.9792, 0.9654, 0.4354], ["Ge", 0.2709, 0.2525, 0.4368], ["Ge", 0.0384, 0.518, 0.4391], ["Ge", 0.228, 0.7471, 0.4389], ["Ge", 0.5398, 0.0086, 0.4458], ["Ge", 0.7426, 0.2298, 0.4329], ["Ge", 0.4753, 0.4648, 0.4431], ["Ge", 0.7642, 0.7542, 0.4389], ["Ge", 0.1364, 0.3701, 0.3941], ["Ge", 0.3865, 0.1092, 0.3983], ["Ge", 0.1185, 0.8662, 0.3899], ["Ge", 0.3738, 0.6203, 0.4009], ["Ge", 0.621, 0.3735, 0.3955], ["Ge", 0.8816, 0.1172, 0.3929], ["Ge", 0.6241, 0.866, 0.3959], ["Ge", 0.8796, 0.6146, 0.3975], ["Ge", 0.0007, 0.2515, 0.3515], ["Ge", 0.2509, 0.9984, 0.3523], ["Ge", 0.993, 0.7418, 0.3494], ["Ge", 0.2535, 0.5034, 0.3516], ["Ge", 0.4983, 0.2444, 0.352], ["Ge", 0.7478, 0.9954, 0.351], ["Ge", 0.4936, 0.7461, 0.3535], ["Ge", 0.7484, 0.4975, 0.3526], ["Ge", 0.125, 0.125, 0.3069], ["Ge", 0.375, 0.375, 0.3069], ["Ge", 0.125, 0.625, 0.3069], ["Ge", 0.375, 0.875, 0.3069], ["Ge", 0.625, 0.125, 0.3069], ["Ge", 0.875, 0.375, 0.3069], ["Ge", 0.625, 0.625, 0.3069], ["Ge", 0.875, 0.875, 0.3069], ["Ge", 0.0, 0.0, 0.263], ["Ge", 0.25, 0.25, 0.263], ["Ge", 0.0, 0.5, 0.263], ["Ge", 0.25, 0.75, 0.263], ["Ge", 0.5, 0.0, 0.263], ["Ge", 0.75, 0.25, 0.263], ["Ge", 0.5, 0.5, 0.263], ["Ge", 0.75, 0.75, 0.263], ["Ge", 0.125, 0.375, 0.2192], ["Ge", 0.375, 0.125, 0.2192], ["Ge", 0.125, 0.875, 0.2192], ["Ge", 0.375, 0.625, 0.2192], ["Ge", 0.625, 0.375, 0.2192], ["Ge", 0.875, 0.125, 0.2192], ["Ge", 0.625, 0.875, 0.2192], ["Ge", 0.875, 0.625, 0.2192], ["Ge", 0.0, 0.25, 0.1754], ["Ge", 0.25, 0.0, 0.1754], ["Ge", 0.0, 0.75, 0.1754], ["Ge", 0.25, 0.5, 0.1754], ["Ge", 0.5, 0.25, 0.1754], ["Ge", 0.75, 0.0, 0.1754], ["Ge", 0.5, 0.75, 0.1754], ["Ge", 0.75, 0.5, 0.1754], ["Ge", 0.125, 0.125, 0.1315], ["Ge", 0.375, 0.375, 0.1315], ["Ge", 0.125, 0.625, 0.1315], ["Ge", 0.375, 0.875, 0.1315], ["Ge", 0.625, 0.125, 0.1315], ["Ge", 0.875, 0.375, 0.1315], ["Ge", 0.625, 0.625, 0.1315], ["Ge", 0.875, 0.875, 0.1315], ["Ge", 0.9972, 0.0031, 0.0903], ["Ge", 0.255, 0.2574, 0.0857], ["Ge", 0.0048, 0.4962, 0.0861], ["Ge", 0.2627, 0.7424, 0.0883], ["Ge", 0.4936, 0.007, 0.0855], ["Ge", 0.748, 0.2565, 0.0867], ["Ge", 0.4998, 0.5, 0.0865], ["Ge", 0.7517, 0.7551, 0.0859], ["Ge", 0.1378, 0.3823, 0.0389], ["Ge", 0.3849, 0.1489, 0.0383], ["Ge", 0.1521, 0.899, 0.0551], ["Ge", 0.3698, 0.6084, 0.0394], ["Ge", 0.6327, 0.3897, 0.0409], ["Ge", 0.8784, 0.1302, 0.0467], ["Ge", 0.6181, 0.8813, 0.0426], ["Ge", 0.8965, 0.6389, 0.0445], ["Ge", 0.026, 0.2252, 0.0031], ["Ge", 0.2356, 0.0311, 0.0035], ["Ge", 0.0552, 0.7645, 0.0119], ["Ge", 0.2102, 0.5358, 0.9827], ["Ge", 0.5343, 0.2552, 0.9905], ["Ge", 0.7325, 0.0302, 0.0041], ["Ge", 0.5177, 0.7265, 0.0014], ["Ge", 0.752, 0.5366, 0.0012], ["O", 0.1523, 0.7245, 0.9], ["O", 0.1486, 0.279, 0.5581], ["Al", 0.6373, 0.4355, 0.5222], ["O", 0.8111, 0.4833, 0.953], ["O", 0.6725, 0.8107, 0.9035], ["O", 0.9464, 0.8514, 0.7667], ["Al", 0.0043, 0.2648, 0.591], ["O", 0.0149, 0.4728, 0.4927], ["Al", 0.775, 0.2004, 0.5286], ["O", 0.4483, 0.7217, 0.864], ["O", 0.6645, 0.5338, 0.5639], ["Mg", 0.6947, 0.8949, 0.5254], ["Al", 0.3955, 0.796, 0.6564], ["O", 0.1979, 0.1872, 0.4775], ["O", 0.7291, 0.0838, 0.8818], ["Al", 0.9113, 0.7216, 0.7948], ["Al", 0.15, 0.8994, 0.5107], ["O", 0.053, 0.7663, 0.6989], ["O", 0.3822, 0.5968, 0.7714], ["O", 0.3151, 0.9449, 0.9679], ["O", 0.9298, 0.3739, 0.7842], ["O", 0.8511, 0.6032, 0.7673], ["Al", 0.8182, 0.795, 0.8805], ["O", 0.75, 0.9892, 0.7994], ["Mg", 0.9685, 0.9812, 0.9394], ["Al", 0.0089, 0.1237, 0.6599], ["Al", 0.8734, 0.3897, 0.6706], ["Al", 0.4572, 0.1958, 0.7477], ["Al", 0.6468, 0.3979, 0.7357], ["Al", 0.427, 0.8741, 0.8481], ["O", 0.5381, 0.9658, 0.4973], ["Al", 0.1784, 0.4239, 0.5779], ["Al", 0.5103, 0.6796, 0.7512], ["O", 0.1141, 0.6455, 0.4655], ["O", 0.7574, 0.9571, 0.7184], ["O", 0.629, 0.3767, 0.6371], ["Mg", 0.3427, 0.9074, 0.7419], ["Al", 0.5202, 0.3351, 0.8206], ["Mg", 0.2906, 0.7952, 0.9333], ["O", 0.1844, 0.0208, 0.5423], ["Al", 0.9238, 0.5658, 0.8646], ["Al", 0.0754, 0.6092, 0.6913], ["Al", 0.15, 0.703, 0.8457], ["O", 0.4472, 0.4868, 0.6656], ["O", 0.1304, 0.2334, 0.7724], ["O", 0.2853, 0.4365, 0.613], ["Al", 0.8114, 0.9284, 0.6688], ["O", 0.0904, 0.5835, 0.7517], ["O", 0.7154, 0.3133, 0.8864], ["O", 0.2546, 0.5886, 0.8413], ["O", 0.1607, 0.9793, 0.7585], ["O", 0.6485, 0.3859, 0.7916], ["O", 0.3546, 0.9151, 0.8036], ["O", 0.048, 0.5524, 0.9613], ["Mg", 0.3196, 0.0827, 0.6724], ["Al", 0.5651, 0.989, 0.6342], ["O", 0.739, 0.7365, 0.4923], ["Al", 0.154, 0.0086, 0.5961], ["O", 0.8935, 0.2866, 0.5509], ["Al", 0.6708, 0.9692, 0.9137], ["O", 0.6564, 0.1576, 0.9855], ["Al", 0.889, 0.0812, 0.8689], ["O", 0.3295, 0.9099, 0.6818], ["O", 0.1155, 0.7712, 0.5409], ["O", 0.2385, 0.7668, 0.7472], ["O", 0.7331, 0.0595, 0.5343], ["O", 0.5644, 0.0912, 0.7668], ["O", 0.3608, 0.3663, 0.458], ["O", 0.843, 0.8895, 0.4403], ["O", 0.2624, 0.8452, 0.4781], ["O", 0.6524, 0.6514, 0.988], ["Al", 0.171, 0.124, 0.7376], ["O", 0.9414, 0.1103, 0.7492], ["O", 0.0923, 0.0854, 0.9846], ["Al", 0.6873, 0.5, 0.6155], ["Al", 0.1639, 0.1628, 0.8871], ["Al", 0.6031, 0.9775, 0.7296], ["Al", 0.7655, 0.6384, 0.5364], ["Mg", 0.8048, 0.3371, 0.8333], ["O", 0.5319, 0.5008, 0.4909], ["O", 0.4563, 0.7013, 0.6965], ["O", 0.8451, 0.7854, 0.6491], ["O", 0.9029, 0.6794, 0.903], ["Al", 0.1667, 0.7173, 0.5933], ["O", 0.5326, 0.3035, 0.7158], ["O", 0.7225, 0.7657, 0.5676], ["O", 0.3312, 0.1179, 0.733], ["O", 0.6432, 0.2844, 0.5316], ["O", 0.0001, 0.8204, 0.9633], ["Al", 0.0022, 0.8199, 0.6507], ["O", 0.7793, 0.378, 0.712], ["O", 0.5394, 0.0334, 0.6851], ["Mg", 0.7063, 0.4702, 0.904], ["O", 0.9329, 0.2582, 0.6479], ["Al", 0.9578, 0.4356, 0.9414], ["O", 0.2781, 0.1416, 0.923], ["Al", 0.0357, 0.6938, 0.9328], ["O", 0.114, 0.8641, 0.6138], ["O", 0.3787, 0.1877, 0.5447], ["O", 0.0094, 0.6447, 0.8296], ["O", 0.5266, 0.8352, 0.629], ["O", 0.9769, 0.4869, 0.6957], ["O", 0.9238, 0.6144, 0.5526], ["O", 0.1416, 0.1325, 0.6856], ["Al", 0.3135, 0.5448, 0.6473], ["Mg", 0.4428, 0.4424, 0.9127], ["O", 0.2006, 0.0897, 0.8395], ["O", 0.0058, 0.4606, 0.8902], ["O", 0.5692, 0.5591, 0.914], ["O", 0.164, 0.5712, 0.559], ["O", 0.4067, 0.2817, 0.7893], ["O", 0.5372, 0.0539, 0.9211], ["O", 0.4583, 0.4524, 0.8493], ["Mg", 0.1855, 0.4639, 0.8816], ["O", 0.4068, 0.2286, 0.6451], ["Al", 0.5521, 0.5908, 0.6795], ["Al", 0.4145, 0.5951, 0.8278], ["Al", 0.9588, 0.5515, 0.6025], ["O", 0.0282, 0.9561, 0.4854], ["O", 0.6276, 0.1412, 0.4537], ["Al", 0.2092, 0.9605, 0.8127], ["O", 0.8991, 0.1856, 0.8292], ["O", 0.8925, 0.9268, 0.884], ["O", 0.1303, 0.8316, 0.8185], ["Mg", 0.2517, 0.2463, 0.8145], ["Al", 0.2316, 0.1716, 0.5295], ["O", 0.5534, 0.8411, 0.7516], ["O", 0.3026, 0.6948, 0.6244], ["Al", 0.9775, 0.2255, 0.7835], ["O", 0.7943, 0.7536, 0.8289], ["O", 0.2821, 0.4935, 0.9359], ["O", 0.9559, 0.9773, 0.6668], ["O", 0.018, 0.1074, 0.8998], ["Al", 0.3781, 0.0295, 0.9242], ["O", 0.566, 0.9366, 0.8424], ["O", 0.0357, 0.4187, 0.6], ["Mg", 0.6498, 0.8254, 0.8056], ["O", 0.286, 0.0586, 0.614], ["O", 0.8375, 0.4906, 0.6282], ["O", 0.5283, 0.0774, 0.593], ["O", 0.5593, 0.196, 0.8447], ["Al", 0.396, 0.1552, 0.5977], ["O", 0.6047, 0.5533, 0.7289], ["Al", 0.8585, 0.9867, 0.7607], ["O", 0.9767, 0.2953, 0.9589], ["Al", 0.5474, 0.7068, 0.9075], ["Al", 0.0996, 0.8346, 0.7485], ["O", 0.7769, 0.4914, 0.5029], ["O", 0.6472, 0.6351, 0.6406], ["O", 0.4617, 0.7565, 0.9504], ["O", 0.1949, 0.3047, 0.8666], ["Al", 0.0648, 0.6266, 0.5219], ["O", 0.2278, 0.5692, 0.692], ["O", 0.7897, 0.5091, 0.8511], ["O", 0.8309, 0.265, 0.4785], ["Al", 0.8902, 0.3894, 0.5073], ["Al", 0.6227, 0.0662, 0.8194], ["Al", 0.6884, 0.7824, 0.6198], ["O", 0.1873, 0.7009, 0.9828], ["O", 0.7122, 0.9469, 0.6296], ["Mg", 0.7086, 0.5614, 0.8009], ["Al", 0.9548, 0.4947, 0.7518], ["O", 0.522, 0.2943, 0.9363], ["O", 0.0419, 0.1145, 0.6054], ["O", 0.5706, 0.6614, 0.8024], ["Mg", 0.5525, 0.1186, 0.5339], ["O", 0.3455, 0.9138, 0.8908], ["Al", 0.2456, 0.6157, 0.7457], ["Al", 0.6167, 0.1998, 0.8978], ["O", 0.7819, 0.9781, 0.9553], ["O", 0.0507, 0.6528, 0.6308], ["Al", 0.5002, 0.3372, 0.6618]]}, "structure_after_r2scan": {"lattice_angstrom": [[11.361, 0.0, 0.0], [0.0, 11.361, 0.0], [0.0, 0.0, 32.392]], "sites_fractional": [["Ge", 0.9747, 0.9637, 0.4337], ["Ge", 0.265, 0.2493, 0.4352], ["Ge", 0.0314, 0.5127, 0.4375], ["Ge", 0.221, 0.742, 0.4383], ["Ge", 0.5336, 0.0061, 0.4422], ["Ge", 0.7358, 0.2271, 0.4296], ["Ge", 0.467, 0.4632, 0.4407], ["Ge", 0.7623, 0.7544, 0.4366], ["Ge", 0.1334, 0.3685, 0.3933], ["Ge", 0.3822, 0.1089, 0.3972], ["Ge", 0.1168, 0.8654, 0.3896], ["Ge", 0.3694, 0.6201, 0.4004], ["Ge", 0.6167, 0.374, 0.3945], ["Ge", 0.8801, 0.1177, 0.392], ["Ge", 0.6218, 0.8635, 0.3944], ["Ge", 0.8768, 0.6133, 0.3967], ["Ge", 0.9989, 0.2506, 0.3503], ["Ge", 0.2495, 0.9969, 0.3512], ["Ge", 0.9924, 0.7408, 0.3488], ["Ge", 0.2512, 0.5025, 0.3509], ["Ge", 0.4964, 0.2429, 0.351], ["Ge", 0.7471, 0.994, 0.3503], ["Ge", 0.4915, 0.7445, 0.3521], ["Ge", 0.7463, 0.4965, 0.3515], ["Ge", 0.125, 0.125, 0.3069], ["Ge", 0.375, 0.375, 0.3069], ["Ge", 0.125, 0.625, 0.3069], ["Ge", 0.375, 0.875, 0.3069], ["Ge", 0.625, 0.125, 0.3069], ["Ge", 0.875, 0.375, 0.3069], ["Ge", 0.625, 0.625, 0.3069], ["Ge", 0.875, 0.875, 0.3069], ["Ge", 0.0, 0.0, 0.263], ["Ge", 0.25, 0.25, 0.263], ["Ge", 0.0, 0.5, 0.263], ["Ge", 0.25, 0.75, 0.263], ["Ge", 0.5, 0.0, 0.263], ["Ge", 0.75, 0.25, 0.263], ["Ge", 0.5, 0.5, 0.263], ["Ge", 0.75, 0.75, 0.263], ["Ge", 0.125, 0.375, 0.2192], ["Ge", 0.375, 0.125, 0.2192], ["Ge", 0.125, 0.875, 0.2192], ["Ge", 0.375, 0.625, 0.2192], ["Ge", 0.625, 0.375, 0.2192], ["Ge", 0.875, 0.125, 0.2192], ["Ge", 0.625, 0.875, 0.2192], ["Ge", 0.875, 0.625, 0.2192], ["Ge", 0.0, 0.25, 0.1754], ["Ge", 0.25, 0.0, 0.1754], ["Ge", 0.0, 0.75, 0.1754], ["Ge", 0.25, 0.5, 0.1754], ["Ge", 0.5, 0.25, 0.1754], ["Ge", 0.75, 0.0, 0.1754], ["Ge", 0.5, 0.75, 0.1754], ["Ge", 0.75, 0.5, 0.1754], ["Ge", 0.125, 0.125, 0.1315], ["Ge", 0.375, 0.375, 0.1315], ["Ge", 0.125, 0.625, 0.1315], ["Ge", 0.375, 0.875, 0.1315], ["Ge", 0.625, 0.125, 0.1315], ["Ge", 0.875, 0.375, 0.1315], ["Ge", 0.625, 0.625, 0.1315], ["Ge", 0.875, 0.875, 0.1315], ["Ge", 0.9957, 0.004, 0.091], ["Ge", 0.2533, 0.2587, 0.086], ["Ge", 0.0018, 0.4974, 0.0865], ["Ge", 0.2607, 0.7423, 0.0885], ["Ge", 0.4925, 0.0059, 0.0863], ["Ge", 0.7469, 0.2556, 0.0871], ["Ge", 0.4983, 0.5001, 0.0867], ["Ge", 0.7499, 0.7533, 0.0862], ["Ge", 0.1304, 0.3798, 0.0394], ["Ge", 0.3787, 0.1439, 0.0392], ["Ge", 0.1439, 0.8941, 0.055], ["Ge", 0.3654, 0.6065, 0.0397], ["Ge", 0.6283, 0.3853, 0.0409], ["Ge", 0.8749, 0.1275, 0.0468], ["Ge", 0.6127, 0.8755, 0.0435], ["Ge", 0.89, 0.6348, 0.043], ["Ge", 0.0204, 0.2229, 0.0031], ["Ge", 0.2282, 0.0263, 0.0047], ["Ge", 0.0486, 0.7602, 0.011], ["Ge", 0.2013, 0.5306, 0.9839], ["Ge", 0.5291, 0.2465, 0.9923], ["Ge", 0.7276, 0.0232, 0.0074], ["Ge", 0.5118, 0.7222, 0.0016], ["Ge", 0.7433, 0.5312, 0.9999], ["O", 0.1372, 0.7059, 0.9018], ["O", 0.13, 0.2702, 0.5561], ["Al", 0.6241, 0.4287, 0.519], ["O", 0.7967, 0.4709, 0.951], ["O", 0.6543, 0.8107, 0.9038], ["O", 0.9222, 0.843, 0.7645], ["Al", 0.9855, 0.2547, 0.5891], ["O", 0.0016, 0.4673, 0.4906], ["Al", 0.7593, 0.193, 0.5255], ["O", 0.4295, 0.7105, 0.8643], ["O", 0.6489, 0.5255, 0.5609], ["Mg", 0.6787, 0.8884, 0.5234], ["Al", 0.3703, 0.7857, 0.6557], ["O", 0.1897, 0.182, 0.4752], ["O", 0.724, 0.1073, 0.8936], ["Al", 0.8904, 0.7112, 0.7925], ["Al", 0.1386, 0.8907, 0.5101], ["O", 0.0284, 0.7576, 0.6953], ["O", 0.3555, 0.5916, 0.7699], ["O", 0.3028, 0.9393, 0.9685], ["O", 0.9007, 0.3617, 0.7806], ["O", 0.825, 0.5941, 0.7656], ["Al", 0.7948, 0.7908, 0.8785], ["O", 0.7171, 0.9773, 0.7971], ["Mg", 0.9537, 0.9721, 0.9386], ["Al", 0.9867, 0.1125, 0.6577], ["Al", 0.8489, 0.3794, 0.6672], ["Al", 0.4335, 0.1965, 0.7481], ["Al", 0.6248, 0.3907, 0.7343], ["Al", 0.4013, 0.8609, 0.8483], ["O", 0.5263, 0.9635, 0.4937], ["Al", 0.1581, 0.4141, 0.5769], ["Al", 0.4863, 0.6647, 0.7492], ["O", 0.1058, 0.6389, 0.4636], ["O", 0.7279, 0.9427, 0.7159], ["O", 0.606, 0.3683, 0.6349], ["Mg", 0.3185, 0.877, 0.7443], ["Al", 0.5122, 0.3259, 0.8265], ["Mg", 0.2742, 0.785, 0.935], ["O", 0.1702, 0.0134, 0.5416], ["Al", 0.9095, 0.5607, 0.8633], ["Al", 0.0511, 0.5988, 0.6901], ["Al", 0.1288, 0.7041, 0.8465], ["O", 0.424, 0.4761, 0.6643], ["O", 0.1051, 0.2245, 0.7719], ["O", 0.2553, 0.4257, 0.6152], ["Al", 0.787, 0.9147, 0.6667], ["O", 0.059, 0.5658, 0.7494], ["O", 0.6339, 0.326, 0.8715], ["O", 0.2322, 0.5894, 0.8387], ["O", 0.1363, 0.9724, 0.7581], ["O", 0.6292, 0.3788, 0.7899], ["O", 0.3243, 0.8986, 0.8044], ["O", 0.0322, 0.5513, 0.9642], ["Mg", 0.3081, 0.0661, 0.6732], ["Al", 0.5406, 0.9737, 0.6305], ["O", 0.7346, 0.7339, 0.4897], ["Al", 0.1383, 0.9984, 0.5953], ["O", 0.8767, 0.2782, 0.5487], ["Al", 0.671, 0.9711, 0.9165], ["O", 0.6471, 0.1458, 0.9881], ["Al", 0.8708, 0.0866, 0.8717], ["O", 0.3006, 0.8916, 0.6849], ["O", 0.1012, 0.7617, 0.539], ["O", 0.1941, 0.755, 0.7532], ["O", 0.7177, 0.0526, 0.5325], ["O", 0.5328, 0.0784, 0.7616], ["O", 0.3558, 0.3621, 0.4561], ["O", 0.8355, 0.8926, 0.4371], ["O", 0.2532, 0.8376, 0.4784], ["O", 0.646, 0.6479, 0.9875], ["Al", 0.1511, 0.118, 0.7366], ["O", 0.9081, 0.1003, 0.7497], ["O", 0.0883, 0.085, 0.9855], ["Al", 0.6652, 0.4901, 0.6126], ["Al", 0.1528, 0.1581, 0.8862], ["Al", 0.5713, 0.9636, 0.7253], ["Al", 0.7503, 0.6315, 0.5335], ["Mg", 0.7746, 0.3304, 0.8262], ["O", 0.5214, 0.5004, 0.4886], ["O", 0.4344, 0.6901, 0.6944], ["O", 0.8221, 0.7728, 0.6459], ["O", 0.8831, 0.6775, 0.9011], ["Al", 0.1478, 0.7065, 0.5918], ["O", 0.5115, 0.2962, 0.7144], ["O", 0.7002, 0.7559, 0.5647], ["O", 0.3073, 0.1239, 0.7317], ["O", 0.6275, 0.2772, 0.5278], ["O", 0.9927, 0.8131, 0.9622], ["Al", 0.9783, 0.8078, 0.6466], ["O", 0.7578, 0.3739, 0.7099], ["O", 0.507, 0.0167, 0.6806], ["Mg", 0.6882, 0.4623, 0.9016], ["O", 0.9103, 0.2473, 0.6453], ["Al", 0.9488, 0.4338, 0.9421], ["O", 0.2689, 0.1348, 0.9212], ["Al", 0.0142, 0.6836, 0.9317], ["O", 0.0932, 0.8544, 0.6116], ["O", 0.3603, 0.1799, 0.5441], ["O", 0.9908, 0.6413, 0.8277], ["O", 0.4985, 0.8222, 0.6258], ["O", 0.9517, 0.4775, 0.6916], ["O", 0.9071, 0.6064, 0.5503], ["O", 0.1164, 0.118, 0.6849], ["Al", 0.2889, 0.5357, 0.648], ["Mg", 0.4325, 0.4383, 0.9127], ["O", 0.1885, 0.0891, 0.8379], ["O", 0.9964, 0.4661, 0.8917], ["O", 0.5577, 0.5568, 0.9142], ["O", 0.1468, 0.561, 0.5577], ["O", 0.3954, 0.2783, 0.7918], ["O", 0.5249, 0.0439, 0.9207], ["O", 0.4307, 0.4473, 0.8497], ["Mg", 0.1756, 0.4636, 0.8808], ["O", 0.3881, 0.2172, 0.643], ["Al", 0.5296, 0.58, 0.677], ["Al", 0.392, 0.5876, 0.8267], ["Al", 0.9377, 0.5416, 0.6002], ["O", 0.0192, 0.9491, 0.4841], ["O", 0.6218, 0.1371, 0.4495], ["Al", 0.1822, 0.956, 0.8133], ["O", 0.8752, 0.1839, 0.8302], ["O", 0.8531, 0.9305, 0.8848], ["O", 0.0978, 0.8444, 0.8316], ["Mg", 0.2331, 0.2459, 0.8134], ["Al", 0.2146, 0.1642, 0.5278], ["O", 0.5215, 0.8294, 0.7498], ["O", 0.2797, 0.6842, 0.6238], ["Al", 0.9523, 0.2152, 0.7825], ["O", 0.772, 0.7434, 0.8273], ["O", 0.2705, 0.4894, 0.9368], ["O", 0.9304, 0.9663, 0.6641], ["O", 0.006, 0.0988, 0.8996], ["Al", 0.3652, 0.0196, 0.9239], ["O", 0.5392, 0.9202, 0.8394], ["O", 0.0139, 0.409, 0.5974], ["Mg", 0.6243, 0.8118, 0.8034], ["O", 0.273, 0.0392, 0.6143], ["O", 0.815, 0.4798, 0.6248], ["O", 0.5095, 0.0649, 0.5899], ["O", 0.531, 0.165, 0.8427], ["Al", 0.3772, 0.1415, 0.5964], ["O", 0.5813, 0.5441, 0.7266], ["Al", 0.8266, 0.9757, 0.7591], ["O", 0.9722, 0.2931, 0.9587], ["Al", 0.5311, 0.7042, 0.9074], ["Al", 0.0688, 0.8364, 0.7413], ["O", 0.7636, 0.4843, 0.5], ["O", 0.6242, 0.6242, 0.6379], ["O", 0.4487, 0.7494, 0.9516], ["O", 0.1764, 0.3022, 0.8666], ["Al", 0.0506, 0.6181, 0.5201], ["O", 0.2047, 0.5656, 0.6926], ["O", 0.7785, 0.4959, 0.8504], ["O", 0.8199, 0.2587, 0.4763], ["Al", 0.8771, 0.3827, 0.5056], ["Al", 0.5822, 0.0467, 0.8127], ["Al", 0.6645, 0.77, 0.617], ["O", 0.1832, 0.6949, 0.9865], ["O", 0.6872, 0.932, 0.6276], ["Mg", 0.6883, 0.5537, 0.8013], ["Al", 0.9215, 0.4813, 0.7474], ["O", 0.5133, 0.2864, 0.9388], ["O", 0.0269, 0.1055, 0.6038], ["O", 0.5472, 0.6487, 0.8006], ["Mg", 0.536, 0.1127, 0.5322], ["O", 0.3278, 0.9017, 0.8923], ["Al", 0.2125, 0.6049, 0.7476], ["Al", 0.5865, 0.1887, 0.8954], ["O", 0.7762, 0.9666, 0.9594], ["O", 0.0289, 0.6434, 0.6282], ["Al", 0.4779, 0.3276, 0.6601]]}, "definitions": "The barrier for holes is the channel's valence edge less the insulator's, and that for electrons is the insulator's conduction edge less the channel's. By our own rule, the glass's valence edge passes over one filled level for every 20 anions, which in oxides usually puts it 0.2 to 0.7 eV under the highest, and with nitrogen can put it further. Its conduction edge passes over up to as many empty levels that are spread over fewer than ten atoms.", "run_times": ["r²SCAN and HSE06 on the channel's crystal in our DFT code (8 atoms): 44 s on 16 vCPUs (Intel Xeon).", "melt, quench and vibrations of the glass with PET-MAD, 6 runs (120 atoms): 1,024 to 1,135 s each on 4 vCPUs (Intel Xeon).", "r²SCAN relaxation of the glass in our DFT code, 6 runs (120 atoms): 125 to 513 s each on 16 vCPUs (AMD EPYC, Intel Xeon).", "levels of the glass in our DFT code, once with HSE06 and twice with dielectric-dependent PBE0, 6 runs (120 atoms): 179 to 343 s each on 16 vCPUs (AMD EPYC, Intel Xeon).", "melt and quench of the insulator on the channel with PET-MAD, 10 runs (260 atoms): 625 to 1,702 s each on 16 vCPUs (AMD EPYC, Intel Xeon).", "r²SCAN relaxation of the stack in our DFT code, 10 runs (260 atoms): 230 to 518 s each on 16 vCPUs (AMD EPYC, Intel Xeon)."]}